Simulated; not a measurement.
{"formula": "Cs2K3H5", "space_group": "C2/m", "property": "band gap", "method": {"name": "HSE06, without phonons or spin–orbit coupling, but for the values that name the coupling", "program": "dft", "known_error": "In our tests on 150 semiconductors to which it gave 1 to 4 eV, HSE06 missed the measured gap by 0.3 eV on average, and was up to about 1 eV too narrow in ionic ones."}, "notes": ["Coordinates of k are in the reciprocal axes of the conventional cell."], "values": {"band_gap_eV": 3.9, "gap_type": "direct", "valence_top_at": "zone-boundary point k = (1, 0, −0.5)", "conduction_bottom_at": "zone-boundary point k = (1, 0, −0.5)", "least_direct_gap_eV": 3.9, "band_gap_with_spin_orbit_eV": 3.9}, "structure": {"cell": {"a": 14.603, "b": 4.168, "c": 10.48, "beta": 125.54}, "sites": [["Cs", "4i", 0.1752, 0, 0.769], ["K", "2a", 0, 0, 0], ["K", "4i", 0.3872, 0, 0.6228], ["H", "2d", 0, 0.5, 0.5], ["H", "4i", 0.1947, 0, 0.3139], ["H", "4i", 0.4131, 0, 0.0881]], "relaxed_in": "r²SCAN+rVV10", "starting_structure": "a calculated one from the Alexandria database"}, "ground_state": {"method": "r²SCAN+rVV10", "program": "dft", "energy_above_hull_meV_per_atom": 19, "band_gap_eV": 3.24, "magnetic_order": "none"}, "notes_on_the_results": {"notes": ["The conduction bands are as low at the zone-boundary point k = (0, 0, 0.5), to within 0.01 eV.", "Spin–orbit coupling doesn't change the gap in r²SCAN on this structure, and so is taken not to change HSE06's."]}, "run_times": {"this_property": ["HSE06 single point with band energies (10 atoms, 24 k-points, bands at 1 k-point): 8 s on 16 vCPUs (Intel Xeon).", "r²SCAN single point, 2 runs (10 atoms): 8 s (40 k-points) and 15 s (180 k-points) on 4 vCPUs (Intel Xeon).", "r²SCAN single point with band energies (10 atoms, 40 k-points, bands at 88 k-points): 4 s on 16 vCPUs (AMD EPYC).", "r²SCAN single point with band energies, 2 runs (10 atoms, 40 k-points): 7 s (bands at 11 k-points) and 9 s (bands at 34 k-points) on 4 vCPUs (Intel Xeon).", "r²SCAN+SOC single point with band energies (10 atoms, 40 k-points, with a search for the band edges over many further k-points): 12 s on 16 vCPUs (Intel Xeon).", "Together these used 9.0 vCPU-minutes.", "Of these, the runs added for a study of the band edges with spin–orbit coupling (methods run: r²SCAN, r²SCAN+SOC) used 6.9 vCPU-minutes.", "A calculation may also rest on runs that weren't added for it."]}}